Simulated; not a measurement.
{"step": "CH3C(CH3)NH* → CH3C(CH3)N* + H*", "face": "TiN(100)", "about": "Part of a network of reactions for the thermal atomic layer deposition of TiN on itself. The slab was cut from the crystal at rev-vdW-DF2's lattice (a = 4.230 Å), and is 6.4 Å thick, with its lowest 50% of atoms held and N and Ti outermost. In rev-vdW-DF2 it had the lowest surface energy of 6 endings with the film's own formula, of 6 low-index faces that aren't polar, each in its smallest cell. In rev-vdW-DF2's tests of this slab with Cl, CO and an adatom, a finer k-mesh than the energies' moved an energy of adsorption by up to 0.03 eV (1.4%), a wider cell (where the site was the same) by 0.010 eV (0.5%), and more held layers by 0.12 eV (6.2%), where the percentages are of those energies' mean size. Its low work function can bring the program's warning of density in the vacuum, but 7.5 Å more vacuum moved the energies of NH₃, NH₂ and Br by under 0.001 eV (0.1% of their binding). Vibrations are taken on a rigid slab, so by the reduced mass the stretch of a bond to one of its N, other than H's, can be a quarter or more too low.", "method": "Plane-wave PAW DFT in our DFT code. rev-vdW-DF2 made the structures and vibrations, from starts that learned potentials proposed, and r²SCAN+rVV10, optB88-vdW and RPBE are single points on those structures. optB88-vdW is close kin to rev-vdW-DF2, so their agreement shows little, and RPBE has no dispersion, so it binds large fragments too weakly. A star marks what is adsorbed. Each fragment is alone in its cell on a clean face, where a film that grows is crowded and rough. Energies are electronic, with no zero-point energy unless they say so. The slab is Ti48N48, with its lowest 48 atoms held, in a cell of 1.07 nm² by 25 Å, with a dipole correction. Its k-mesh is 2×2 shifted for structures and 3×3 for energies, which are extrapolated from a Gaussian smearing of 0.2 eV. Each energy had a search for lower electronic states. rev-vdW-DF2's also tested for a magnet, and the other methods have spin only where it found one. Wavenumbers are with the slab held still, so by the reduced mass the stretch of a bond to one of its atoms is too low, by up to about half where that atom is much the lighter. Reactants and products are each at their lowest found, and apart, from runs that aren't among those timed here. Free molecules and solids were relaxed in rev-vdW-DF2 too, in cells and meshes of their own, and each method has one cutoff for them and the slab. Atoms count as bonded within 1.22 times the sum of their covalent radii plus 0.1 Å, and hollows of different stacking aren't told apart.", "search": "The learned potential PET-MAD began 18 scans and 40 guesses with the bonds half made, and refined the lowest, which it also tried at 24 other places. Another learned potential climbed from 32 copies of the lowest tops. DFT tried 3 of the lowest paths, and a lower one may exist. Moves between sites and conformers are taken to be faster than the step. One calculator jumped between all these structures, which is the likely cause of any warning on its trajectory's energy.", "known_errors": ["Against 15 barriers of small molecules on Ru, Rh, Ir and NiAl, derived from measurements (three are those of functionals that match molecular beams, one of them RPBE), the mean absolute error was 0.41 eV (46% of the mean size) in rev-vdW-DF2, 0.50 (55%) in r²SCAN+rVV10, 0.35 (39%) in optB88-vdW and 0.16 (18%) in RPBE. On average rev-vdW-DF2 put the 7 from the gas 0.56 eV (77%) too low, the 5 splittings on the surface 0.29 eV (31%) too low and the 3 recombinations 0.28 eV (22%) too high. In rev-vdW-DF2, 29 differences between them of over 0.2 eV (0.87 on average) were 58% off, and 86% had the right sign. So rev-vdW-DF2 missed our pass mark (0.2 eV and 25%, with differences under 50% off and 85% right in sign). RPBE met it. Trends between faces are barely tested. No measured case had a halogen, a precursor or a large ligand, or was on Mo or a silicide.", "A random 162 steps were searched again on PET-MAD alone, about three times as hard and from another seed. In rev-vdW-DF2 its top was over 0.1 eV lower (about 14% of a typical barrier) in 24, and that much higher in 11. Only 10 of the lower ones were converged saddles that lead to the products, and those were at most 0.5 eV lower.", "As a test of the program alone, VASP made r²SCAN+rVV10 single points on the same structures for 1099 steps of smaller fragments without spin. Its barriers differed from our DFT code's by a mean 0.004 eV (0.6% of their mean size), and by at most 0.03."], "outcome": "The top is a saddle that was converged on DFT's forces, with a negative curvature along its mode. DFT relaxations from its two sides gave the structures before and after it. Those could stop at 0.05 eV/Å, so either may be a shelf and no true minimum.", "top_above_the_reactants_eV": {"rev-vdW-DF2": 1.11, "r²SCAN+rVV10": 1.11, "optB88-vdW": 1.14, "RPBE": 1.05, "range": "0.09 eV, 8% of their mean size (0.03 eV without RPBE)"}, "top_above_the_free_molecule_eV": {"rev-vdW-DF2": 0.07, "r²SCAN+rVV10": -0.04, "optB88-vdW": 0.01, "RPBE": 0.78, "range": "0.82 eV, 364% of their mean size (0.11 eV without RPBE)", "signs": "differ"}, "reaction_energy_eV": {"rev-vdW-DF2": 0.71, "r²SCAN+rVV10": 0.53, "optB88-vdW": 0.59, "RPBE": 0.49, "range": "0.22 eV, 38% of their mean size (0.18 eV without RPBE)", "signs": "agree"}, "rates": {"about": "By transition-state theory, at kT/h over the highest in free energy of the top and the two sides, with no tunnelling, diffusion or count of equivalent paths. Where two fragments meet, a constant is per site, and is to be multiplied by both coverages. The adsorbate's atoms vibrate harmonically on a rigid slab, with imaginary modes and those under 50 cm⁻¹ raised to that, which understates the entropy of what is loosely bound.", "°C": [200, 300, 400], "forward": {"rev-vdW-DF2_zero_point_change_to_the_top_eV": -0.19, "rev-vdW-DF2_prefactor_over_the_top_at_300_°C_per_s": "1.3e+13", "log10_rate_constant_per_s": {"rev-vdW-DF2": [3.2, 5.0, 6.3], "r²SCAN+rVV10": [3.2, 5.0, 6.2], "optB88-vdW": [2.9, 4.7, 6.0], "RPBE": [3.9, 5.6, 6.8], "range": [1.0, 0.9, 0.8], "range_without_RPBE": [0.3, 0.3, 0.3]}}, "backward": {"rev-vdW-DF2_zero_point_change_to_the_top_eV": 0.01, "rev-vdW-DF2_prefactor_over_the_top_at_300_°C_per_s": "3.9e+12", "log10_rate_constant_per_s": {"rev-vdW-DF2": [8.3, 9.1, 9.6], "r²SCAN+rVV10": [6.3, 7.4, 8.2], "optB88-vdW": [6.6, 7.6, 8.4], "RPBE": [6.6, 7.6, 8.4], "range": [2.0, 1.7, 1.4], "range_without_RPBE": [2.0, 1.7, 1.4]}}, "from_the_gas": {"about": "Of an ideal gas that is trapped at every collision, and then either leaves or takes this step, on 15 sites a nm².", "collisions_per_site_and_s_at_10_Pa": [11000.0, 9700.0, 9000.0], "log10_chance_per_collision": {"rev-vdW-DF2": [-3.4, -3.3, -3.2], "r²SCAN+rVV10": [-2.2, -2.4, -2.4], "optB88-vdW": [-2.8, -2.8, -2.8], "RPBE": [-10.9, -9.5, -8.5], "range": [8.7, 7.1, 6.1], "range_without_RPBE": [1.2, 0.9, 0.8]}}}, "in_rev-vdW-DF2": {"apart": {"CH3C(CH3)NH*": "N to 1 Ti", "CH3C(CH3)N*": "N to 1 Ti", "H*": "H to 1 Ti"}, "along_the_path": {"before": {"eV_against_the_top_on_the_structures_mesh": -1.11, "parting_N10–H11_Å": 1.03, "bonded": "N to 1 Ti"}, "top": {"eV_against_the_top_on_the_structures_mesh": 0.0, "parting_N10–H11_Å": 1.46, "bonded": "N to 1 Ti; H to 1 N"}, "after": {"eV_against_the_top_on_the_structures_mesh": -0.12, "parting_N10–H11_Å": 2.06, "bonded": "N to 1 Ti; H to 1 N"}}, "at_the_top": {"bonds_to_the_slab_Å": {"N10–Ti(s)": [2.07], "H11–N(s)": [1.2]}, "own_bonds_Å": {"C1–C5": 1.51, "C5–C6": 1.52, "C5–N10": 1.27}, "bader_charge_e": -0.15, "bader_charges_e": {"C1": 0.01, "C5": 0.73, "C6": -0.0, "N10": -1.35}, "work_function_eV": {"clean": 3.17, "with_it": 2.98}, "d_band_centre_of_the_bonded_atoms_when_clean_eV": 0.79, "largest_move_of_a_slab_atom_Å": 0.21, "wavenumbers_cm-1": "872i 16 50 60 98 136 202 205 241 423 460 532 807 882 883 1053 1062 1063 1177 1329 1338 1365 1414 1415 1426 1435 1665 2919 2926 2969 2975 3027 3032", "structure_Å": "C1 0.00 0.00 4.31; H2 -0.89 -0.06 4.95; H3 0.84 0.29 4.96; H4 0.20 -0.99 3.88; C5 -0.20 1.02 3.21; C6 -0.48 2.44 3.69; H7 -1.38 2.46 4.33; H8 0.36 2.81 4.31; H9 -0.62 3.11 2.84; N10 -0.15 0.72 1.98; H11 0.08 -0.46 1.15; Ti(s) -0.27 1.35 0.00; N(s) 0.18 -0.93 0.05"}}, "notes": ["No barrier was sought between the gas and its adsorbed state."], "run_times": ["a search for a fragment's poses with the learned potential PET-MAD (107 atoms): 554 s on 16 vCPUs (AMD EPYC).", "a search for a step's saddles with the learned potential PET-MAD (107 atoms): 1,828 s on 16 vCPUs (Intel Xeon).", "rev-vdW-DF2 search for a saddle and its ends in our DFT code, with the learned potential PET-MAD choosing the steps, 2 runs (107 atoms): 383 to 991 s each on 16 vCPUs (AMD EPYC, Intel Xeon).", "rev-vdW-DF2 relaxation of a slab in our DFT code (96 atoms): 72 s on 16 vCPUs (Intel Xeon).", "rev-vdW-DF2 single point on a slab in our DFT code, with a search for lower electronic states, 3 runs (96 to 107 atoms): 53 to 382 s each on 16 vCPUs (AMD EPYC, Intel Xeon).", "r²SCAN+rVV10 single point on a slab in our DFT code, with a search for lower electronic states, 2 runs (96 to 107 atoms): 141 to 410 s each on 16 vCPUs (AMD EPYC, Intel Xeon).", "optB88-vdW single point on a slab in our DFT code, with a search for lower electronic states, 2 runs (96 to 107 atoms): 53 to 68 s each on 16 vCPUs (AMD EPYC).", "RPBE single point on a slab in our DFT code, with a search for lower electronic states, 2 runs (96 to 107 atoms): 73 to 125 s each on 16 vCPUs (AMD EPYC, Intel Xeon).", "searches for saddles and their ends with a learned potential, and not DFT (107 atoms): 29 s on one shared H100.", "rev-vdW-DF2 force constants of an adsorbate by finite differences in our DFT code, 2 runs (107 atoms): 667 to 881 s each on 16 vCPUs (AMD EPYC, Intel Xeon)."]}